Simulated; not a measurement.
{"formula": "NbCoAl", "space_group": "P-62m", "property": "magnetic ground state among collinear orders", "method": {"name": "r²SCAN", "program": "dft", "known_error": "On metals of V to Ni other than oxides and halides in our tests, it told rightly whether a magnet has a net moment or is an antiferromagnet in 82 of 96, made strong magnets' net moments 14% too large on average, and gave moments to 13 of 22 that have no magnetic order. Its competing phases and elements may have used any of our builds. Put on one zero, their energies agreed within 0.13 meV per atom in nine of ten, but about one magnetic run in fifty ended in another state."}, "notes": ["The moments are spins alone, and a site's is that within a sphere whose radius is about 0.4 of its atom's shortest bond.", "A label such as Co1 counts that element's sites, in the structure's order.", "The polarisation is averaged over about 0.1 eV.", "Moments that are too large can reverse the polarisation's sign, as they do in iron.", "r²SCAN puts the magnetic metals Cr, Fe and Co too low in energy beside many of their compounds, so one that has been made can seem unstable, most of all where that element is among its competing phases.", "In our tests r²SCAN made most magnetic metals' net moments too large, a few by over half. A weak moment can be several times too large, and even a large one may not be real."], "caution": "Some of these results are doubtful; see the notes after them.", "structure": {"cell": {"a": 6.948, "c": 3.078}, "sites": [["Nb", "3f", 0.3924, 0, 0], ["Co", "1a", 0, 0, 0], ["Co", "2d", "1/3", "2/3", 0.5], ["Al", "3g", 0.733, 0, 0.5]], "relaxed_in": "r²SCAN", "starting_structure": "a calculated one from the Alexandria database"}, "values": {"magnetic_order": "ferromagnetic", "kind_of_order_is_decided_in_this_method": true, "net_moment_μB_per_formula_unit": 1.02, "magnetisation_T": 0.28, "site_moments_μB": {"Nb": 0.05, "Co1": 0.9, "Co2": 1.09}, "spin_polarisation_at_fermi_level_percent": 26, "list_of_orders": [{"order": "parallel spins", "energy_meV_per_magnetic_atom": 0}, {"order": "spins opposed in 1/3 of the Co2–Co2 pairs at 4.01 Å and 1/3 of the Co1–Co2 pairs at 4.30 Å", "energy_meV_per_magnetic_atom": 31}, {"order": "spins opposed in none of the Co2–Co2 pairs at 4.01 Å and all of the Co1–Co2 pairs at 4.30 Å", "energy_meV_per_magnetic_atom": 44}]}, "ground_state": {"method": "r²SCAN", "program": "dft", "energy_above_hull_meV_per_atom": 106}, "notes_on_the_results": {"notes": ["By their coarse meshes of k-points, the list's energies can be several meV off.", "This is the lowest state found from 16 collinear starts. The list's distances and energies, per Co, are from rougher runs with fewer k-points, on the structure relaxed from parallel spins. With the two compared states relaxed and with the full k-points, the best other state (spins opposed in all of the Co2–Co2 pairs at 4.01 Å) lies 24 meV per Co higher. The list leaves out further states, from +50 up.", "The best other state has relaxed into a structure that differs from the ground state's by a strain of up to 6.0% and shifts of up to 0.07 Å. A start with parallel spins that is relaxed from there reaches no clearly lower form."]}}